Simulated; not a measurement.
{"formula": "PtS2", "space_group": "P-3m1", "property": "point defect", "of": {"defect": "interstitial H"}, "method": {"name": "r²SCAN+rVV10 supercell at one k-point, searched from several starting structures in PBEsol, corrected for its size, and set against HSE06's band edges", "program": "VASP 6.6.1, with our DFT code for the band edges and the permittivity, and pydefect 0.10.1 for the correction", "known_error": "Hydrogen's levels were 0.07 eV from measured ones on average in eight semiconductors; formation energies were 0.5 eV off for Schottky and Frenkel pairs, nearly all in halides, and a like calculation of neutral oxygen vacancies was 0.8 eV off."}, "notes": ["Charges from +1 to −1 were calculated, in a supercell of 54 atoms whose images lie 10.7 Å apart. There, at one mean-value k-point, away from Γ, VASP relaxed eleven defect structures with PBEsol, and then, with r²SCAN+rVV10, the best at each charge that the defect held. A relaxation stops, often at its first step in the second functional, once it is predicted to gain under 4 meV more in the first or 8 meV in the second, and that gain is counted. One that runs out of steps may have up to 50 meV left. The size correction (after Kumagai and Oba) uses a static permittivity of 9.8 to 19.3 by axis.", "H₂ is taken as no richer than at 1000 K and 1 bar, and all else is at 0 K. Steam and hydrogen's other gaseous compounds are counted only as solids at 0 K, so in a crystal that hydrogen reduces easily the true formation energy is higher.", "Only the nearest neighbours are listed, so longer bonds may be left out."], "caution": "The crystal's structure or ground state is in some doubt; see the notes after the results.", "structure": {"cell": {"a": 3.552, "c": 5.128}, "sites": [["Pt", "1a", 0, 0, 0], ["S", "2d", "1/3", "2/3", 0.2391]], "relaxed_in": "r²SCAN+rVV10", "starting_structure": "a calculated one from the Open Quantum Materials Database"}, "values": {"host_band_gap_eV": 1.22, "stable_charges": [1, -1], "further_charges_may_be_stable": true, "transition_levels": [{"charges": "+1/-1", "above_valence_band_eV": 0.84, "below_conduction_band_eV": 0.38}], "formation_energy_with_fermi_level_at_valence_band_top_eV": {"+1": 0.84, "0": 1.75, "-1": 2.53}, "formation_energy_with_fermi_level_in_mid_gap_eV": 1.46, "growth_for_these_energies": {"favours_the_defect": "most", "chemical_potentials_from_elements_at_0_K_eV": {"H": -0.71}, "in_equilibrium_with": ["H₂ gas at 1000 K and 1 bar"]}, "capture_of_a_carrier": {"charge_before": -1, "captures": "hole", "zero_phonon_line_eV": 0.78, "relaxation_energy_eV": 0.16, "mean_phonon_energy_meV": 123, "huang_rhys_factor": null, "classical_barrier_to_nonradiative_capture_eV": 0.61, "emission_peak_if_radiative_eV": 0.62, "emission_width_at_300_K_eV": 0.33}}, "ground_state": {"method": "r²SCAN+rVV10", "program": "our DFT code", "energy_above_hull_meV_per_atom": 0, "magnetic_order": "none"}, "notes_on_the_results": {"notes": ["Aligned by the mean electrostatic potential, HSE06's valence-band top lies 0.21 eV below r²SCAN+rVV10's, and its conduction-band bottom 0.23 eV above r²SCAN+rVV10's, whose gap is 0.78 eV with the supercell's settings. These values leave out spin–orbit coupling, which widens the ground state's gap by 0.05 eV. Unless it is said below, a deep level stays put while those edges move, so its depth changes by that edge's shift.", "The level (+1/−1) takes more than one electron at once, but there the charge 0 lies 0.07 eV higher, so near that a negative U isn't shown.", "At a charge of +1, it has 1 S at 1.37 Å. At a charge of −1, it has 1 S at 1.53 Å and 1 Pt at 1.68 Å.", "At a charge of −1 the defect can capture a hole from the valence-band top, which frees 0.78 eV. The atoms then move, by 1.3 amu^½ Å in mass-weighted distance, and give 0.16 eV to phonons, so the emission peaks at 0.62 eV. By the forces that set off that motion, the phonons' mean energy is 123 meV, and so the Huang–Rhys factor is 1.3. That makes the band 0.33 eV wide at half its height in the cold, and 0.33 eV at 300 K. The two states' parabolas cross 0.61 eV up, which is the classical barrier to capture without light. Any error in HSE06's gap passes into these energies. This capture is at the level (0/−1), 0.78 eV above the valence-band top and 0.45 eV below the conduction-band bottom. That isn't among the levels above, since the state at a charge of 0 misses being stable by 0.07 eV where it comes nearest. In that state, with one unpaired electron and 71% of the atoms' spin on one Pt and two S, it has 1 S at 1.42 Å. Stiff modes rule the phonons' mean energy, and far softer ones the atoms' motion, so that Huang–Rhys factor can't be trusted. In our tests in GaN, this method's emission peaks were 0.15 to 0.9 eV too low.", "The remaining notes are on the crystal's structure and ground state.", "The crystal's relaxation began in space group C2/m with 3 atoms in the primitive cell, and ended within 0.03 Å of the higher symmetry of space group P-3m1.", "At its size, the gap in r²SCAN+rVV10 is typically 20 to 40% too narrow, by our tests, and can be under half the real one."]}, "run_times": {"this_property": ["Our DFT code, r²SCAN single point, 2 runs (3 atoms): 4 s (240 k-points) and 8 s (864 k-points) on 4 vCPUs.", "Our DFT code, r²SCAN single point with band energies, 3 runs (3 atoms, 450 k-points): from 4 s (bands at 47 k-points) to 7 s (bands at 232 k-points) on 4 vCPUs, summing to 15 s.", "Our DFT code, HSE06 single point with band energies (3 atoms, 288 k-points, bands at 3 k-points): 12 s on 16 vCPUs (AMD EPYC).", "Our DFT code, HSE06 single point (3 atoms, 288 k-points): 9 s on 16 vCPUs (Intel Xeon).", "Our DFT code, r²SCAN single point with band energies (3 atoms, 384 k-points, bands at 4 k-points): 4 s on 4 vCPUs (Intel Xeon).", "Our DFT code, r²SCAN DFPT Γ-point phonons, permittivity and Born charges with their ground state (3 atoms, 450 k-points, 1,323-point k-mesh for the density and further k-points of its own for the field's response): 48 s on 4 vCPUs (Intel Xeon).", "pydefect, finite-size charge corrections, 12 runs: 2 to 3 s each on 4 vCPUs (Intel Xeon), summing to 25 s.", "Its runs, timed or not, include those on the perfect crystal, and any on an element, but not those behind its hull of competing phases."]}}